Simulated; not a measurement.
{"formula": "C13H14F2N6O2", "space_group": "P-1", "property": "orbital make-up of the electronic states", "method": {"name": "r²SCAN+rVV10, with Löwdin's projections of the states", "program": "our DFT code", "known_error": "In our tests on 61 crystals, our DFT code and VASP agreed within 0.05 eV on a centre and 1 point on a share nine times in ten, but another choice of orbitals often changes a share by 10 to 60% of itself, and typically moves a centre by 0.1 eV, or by 0.3 for an early metal's d and 0.7 for a metal's p."}, "notes": ["Our DFT code projects the states on free atoms' orbitals, made orthogonal by Löwdin's method, and our own script averages over energy, so counts and shares are approximate.", "A shell's centre is the mean energy of the middle 80% of its filled states, over all its element's atoms, and its marks are the means around their 10% and 90% points. Its count includes its share of the bonds, so a formally empty shell has one too.", "What a shell has below the lowest energy that is counted, as in the 2s bands of N, O and F, is left out, so its count can be short.", "Energies are from the valence-band top, and states are counted down to −12 eV. A shell may have gaps between its marks, so its centre is a mean and needn't be a level. Weight in a distant band can pull a mark far out, and the centre too.", "The shares of the highest filled and the lowest empty state are means over any states that are degenerate with them. Those within 0.3 eV can differ, since a flatter band nearby can outweigh that state.", "The rest of the states lies in shells that aren't named, such as most elements' outer s, or in no orbital, as between the atoms.", "The remaining notes are on the crystal's structure and ground state.", "In a crystal of molecules, the gap in r²SCAN+rVV10 was typically 35 to 45% narrower than by G₀W₀ in our tests."], "structure": {"cell": {"a": 5.495, "b": 11.53, "c": 11.8, "alpha": 71.16, "beta": 78.07, "gamma": 85.63}, "sites": [["C", "2i", 0.0496, 0.3239, 0.0931], ["C", "2i", 0.0549, 0.9616, 0.6794], ["C", "2i", 0.0896, 0.6927, 0.0796], ["C", "2i", 0.1094, 0.2293, 0.8996], ["C", "2i", 0.1218, 0.6451, 0.983], ["C", "2i", 0.1485, 0.1809, 0.7914], ["C", "2i", 0.1645, 0.0395, 0.8387], ["C", "2i", 0.2293, 0.4465, 0.5966], ["C", "2i", 0.252, 0.2481, 0.0761], ["C", "2i", 0.2764, 0.2036, 0.9788], ["C", "2i", 0.3867, 0.2369, 0.7005], ["C", "2i", 0.4266, 0.5462, 0.6682], ["C", "2i", 0.4116, 0.8961, 0.6211], ["H", "2i", -0.0163, 0.0079, 0.8951], ["H", "2i", 0.0172, 0.7852, 0.3514], ["H", "2i", 0.0334, 0.8253, 0.527], ["H", "2i", 0.0651, 0.6895, 0.5356], ["H", "2i", 0.111, 0.4169, 0.5492], ["H", "2i", 0.1414, 0.0161, 0.3064], ["H", "2i", 0.2187, 0.6678, 0.1419], ["H", "2i", 0.2749, 0.5835, 0.9678], ["H", "2i", 0.3088, 0.006, 0.8922], ["H", "2i", 0.3847, 0.2231, 0.1363], ["H", "2i", 0.4048, 0.2105, 0.6181], ["H", "2i", 0.4366, 0.1461, 0.4267], ["H", "2i", 0.4477, 0.7921, 0.2602], ["H", "2i", 0.4968, 0.6213, 0.6875], ["O", "2i", 0.032, 0.2365, 0.5005], ["O", "2i", 0.0588, 0.7858, 0.2648], ["N", "2i", 0.1753, 0.906, 0.6014], ["N", "2i", 0.2128, 0.9842, 0.7421], ["N", "2i", 0.2584, 0.56, 0.5949], ["N", "2i", 0.3737, 0.3693, 0.6664], ["N", "2i", 0.444, 0.9428, 0.7054], ["N", "2i", 0.5014, 0.4322, 0.7141], ["F", "2i", 0.0228, 0.3687, 0.187], ["F", "2i", 0.4774, 0.1311, 0.9612]], "relaxed_in": "r²SCAN+rVV10", "starting_structure": "a measured one from the Crystallography Open Database"}, "values": {"filled_shells": {"C 2p": {"electrons_per_atom": 2.6, "centre_eV": -4.98, "lower_mark_eV": -9.5, "upper_mark_eV": -0.7}, "H 1s": {"electrons_per_atom": 0.6, "centre_eV": -5.94, "lower_mark_eV": -9.7, "upper_mark_eV": -3.2}, "O 2p": {"electrons_per_atom": 4.9, "centre_eV": -3.31, "lower_mark_eV": -7.4, "upper_mark_eV": -0.9}, "N 2p": {"electrons_per_atom": 3.4, "centre_eV": -4.11, "lower_mark_eV": -9.9, "upper_mark_eV": -1.0}, "F 2p": {"electrons_per_atom": 5.3, "centre_eV": -5.6, "lower_mark_eV": -9.0, "upper_mark_eV": -2.8}}, "shares_within_0.3_eV_of_the_valence_band_top_percent": {"C 2p": 77, "F 2p": 10, "N 2p": 5, "O 2p": 5, "H 1s": 1, "the rest": 2}, "shares_within_0.3_eV_of_the_conduction_band_bottom_percent": {"C 2p": 76, "N 2p": 14, "F 2p": 1, "H 1s": 1, "the rest": 7}, "shares_of_the_highest_filled_state_percent": {"C 2p": 78, "F 2p": 9, "N 2p": 6, "O 2p": 4, "H 1s": 1, "the rest": 2}, "shares_of_the_lowest_empty_state_percent": {"C 2p": 73, "N 2p": 16, "H 1s": 2, "F 2p": 1, "the rest": 8}}, "ground_state": {"method": "r²SCAN+rVV10", "program": "our DFT code", "energy_above_hull_meV_per_atom": 290, "magnetic_order": "none"}, "notes_on_the_results": {"notes": ["The remaining notes are on the crystal's structure and ground state.", "Its volume ends 6% smaller than in the measured structure from which it began. The calculation leaves out thermal and zero-point expansion."]}, "run_times": {"this_property": ["Our DFT code, r²SCAN+rVV10 single point with density of states (74 atoms, 45 k-points, 275-point k-mesh for the density of states): 3.4 min on 16 vCPUs (AMD EPYC)."]}}